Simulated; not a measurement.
{"formula": "BaZn2(AsO4)2", "space_group": "P2_1/c", "property": "point defect", "of": {"defect": "Ba on Zn's site", "site": ["Zn", "4e", 0.4291, 0.0758, 0.7194]}, "method": {"name": "DD-RSH-CAM supercell at one k-point, with the atoms held where r²SCAN left them after a search in PBEsol, and corrected for its size", "program": "VASP 6.6.1, with our DFT code for the band gap and the permittivities, and pydefect 0.10.1 for the correction"}, "notes": ["VASP then ran DD-RSH-CAM on four of the defect's structures and on the perfect cell, with the atoms held. Those are the states that were stable in r²SCAN or might become so, and the hybrid hasn't tested any other charge. The valence-band top is the perfect cell's highest level, moved by r²SCAN's step from its k-point to the true top, and the gap of 7.9 eV is DD-RSH-CAM's by our DFT code. DD-RSH-CAM's share of exact exchange falls from 100% at short range to 35% at long range, which is the inverse of the crystal's electronic permittivity, and is half way between at 0.4 Å.", "An electron that might trap itself beside it wasn't sought. This Ba has no valence electron left to give once the defect's charge is 0, so at +2 the further holes are on the host's atoms. Only the nearest neighbours are listed, so longer bonds may be left out.", "The remaining notes are on the crystal's structure and ground state.", "The gap in r²SCAN is typically 20 to 30% too narrow, by our tests."], "caution": "Some of these results are doubtful; see the notes after them.", "structure": {"cell": {"a": 8.831, "b": 10.027, "c": 9.405, "beta": 91.41}, "sites": [["Ba", "4e", 0.2491, 0.0855, 0.1097], ["Zn", "4e", 0.0804, 0.6857, 0.0568], ["Zn", "4e", 0.4291, 0.0758, 0.7194], ["As", "4e", 0.0598, 0.0861, 0.7431], ["As", "4e", 0.4476, 0.7007, 0.067], ["O", "4e", 0.0093, 0.0638, 0.3076], ["O", "4e", 0.06, 0.1958, 0.6081], ["O", "4e", 0.0547, 0.6308, 0.6226], ["O", "4e", 0.2364, 0.08, 0.8174], ["O", "4e", 0.282, 0.6424, 0.0018], ["O", "4e", 0.4195, 0.1942, 0.5594], ["O", "4e", 0.4383, 0.6381, 0.6206], ["O", "4e", 0.4903, 0.1032, 0.2959]], "relaxed_in": "r²SCAN", "starting_structure": "a measured one from the Crystallography Open Database"}, "values": {"host_band_gap_eV": 7.85, "stable_charges": [2, 1, 0], "transition_levels": [{"charges": "+2/+1", "above_valence_band_eV": 1.1, "below_conduction_band_eV": 6.76}, {"charges": "+1/0", "above_valence_band_eV": 2.44, "below_conduction_band_eV": 5.42}]}, "ground_state": {"method": "r²SCAN", "program": "our DFT code", "energy_above_hull_meV_per_atom": 0, "magnetic_order": "none"}, "notes_on_the_results": {"notes": ["Charges from +4 to −2 were calculated, in a supercell of 104 atoms whose images lie 12.7 Å apart. There, at one mean-value k-point, away from Γ, VASP relaxed 22 defect structures with PBEsol, and then, with r²SCAN, the best at each charge that the defect held. A relaxation stops, often at its first step in the second functional, once it is predicted to gain under 4 meV more in the first or 8 meV in the second, and that gain is counted. One that runs out of steps may have up to 50 meV left. The size correction (after Kumagai and Oba) uses a static permittivity of 7.2 to 7.5 by axis. Of two sites it is on the one that is lowest at a charge of 0, by 0.14 eV in PBEsol. Its other charges were started only there, and on another site its levels may differ.", "As the Fermi level rises through the gap, the defect's charge goes from +2 to +1, then 0. (+2/+1) lies 1.10 eV above the valence-band top and 6.76 eV below the conduction-band bottom. (+1/0) lies 2.44 eV above the valence-band top and 5.42 eV below the conduction-band bottom. No negative state was found to be stable in the gap.", "Counting from the valence-band top, the study from r²SCAN's energies, in HSE06's gap of 5.2 eV, has (+1/0) at 1.18 eV. That puts (+1/0) 4.02 eV below HSE06's conduction-band bottom. That study's energy at a charge of +1 isn't plain r²SCAN's, whose self-interaction tends to spread a carrier. The trapped hole's energy is taken from its orbital, as calculated in the same structure without that carrier.", "At a charge of 0, it has 7 O at 2.57 to 3.10 Å, where Zn had 4 O at 1.92 to 1.98 Å, and lies 0.4 Å off the site, and one O atom has moved 1.1 Å away from the defect's site. At a charge of +1, with one unpaired electron and 80% of the atoms' spin on one O, it has 7 O at 2.53 to 3.02 Å, where Zn had 4 O at 1.92 to 1.98 Å, and lies 0.4 Å off the site, and 2 O atoms have moved 0.8 to 1.0 Å away from the defect's site. At a charge of +2, it has 7 O at 2.52 to 2.92 Å, where Zn had 4 O at 1.92 to 1.98 Å, and lies 0.8 Å off the site, and 2 O atoms have moved 0.9 to 1.2 Å off their sites, and two O have formed a bond of 1.50 Å.", "At a charge of +2, DD-RSH-CAM leaves a force of 2.7 eV/Å, net of any in the perfect cell, on an atom, so that state might gain up to some tenths of an eV by relaxing. With self-interaction taken out, the study in r²SCAN traps a hole 1.18 eV from the valence-band top, at a charge of +1. Methods can differ by half an eV or more on such a carrier, even on one structure.", "In the study in r²SCAN, the last hole at a charge of +2 is bound hardly more deeply, if at all, than one that traps itself in the perfect crystal, which gains 0.83 eV with its self-interaction avoided. So it may belong or pass to the host, and that charge may not be stable. In our tests on nine oxides of Zn, Cd or main-group metals, DD-RSH-CAM's gap was always wider than the measured one, by 0.7 eV on average. So this gap may be too wide, and levels may lie nearer one edge or both than is given."], "on_the_method": {"known_error": "This sort of defect wasn't checked systematically, but donors' levels deeper than 0.1 eV were 0.4 eV from measured ones on average, and anion vacancies' 0.2 eV."}}, "run_times": {"this_property": ["Our DFT code, r²SCAN DFPT permittivity and Born charges with their ground state (52 atoms, 16 k-points, further k-points of its own for the field's response): 74 s on 16 vCPUs (AMD EPYC).", "Our DFT code, RPA@r²SCAN dielectric matrix at one q-point with its ground state (52 atoms, 1 k-point, 3,473 empty bands, 100 eV screening cutoff): 4.2 min on 16 vCPUs (AMD EPYC).", "Our DFT code, DD-RSH-CAM single point (52 atoms, 8 k-points): 5.3 min on 32 vCPUs (AMD EPYC).", "Our DFT code, r²SCAN single point (52 atoms, 16 k-points): 13 s on 16 vCPUs (AMD EPYC).", "Our DFT code, HSE06 single point (52 atoms, 8 k-points): 4.2 min on 32 vCPUs (AMD EPYC).", "Our DFT code, r²SCAN single point with band energies (52 atoms, 24 k-points, bands at 4 k-points): 19 s on 16 vCPUs (AMD EPYC).", "Our DFT code, r²SCAN DFPT Γ-point phonons, permittivity and Born charges with their ground state (52 atoms, 16 k-points, further k-points of its own for the field's response): 4.8 min on 16 vCPUs (AMD EPYC).", "pydefect, finite-size charge corrections, 30 runs: 2 to 8 s each on 4 vCPUs (AMD EPYC), summing to 84 s.", "Its runs, timed or not, include those on the perfect crystal, and the semilocal search for the defect's structures."]}}